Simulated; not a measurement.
{"formula": "V3WIr6", "space_group": "P2_1/m", "property": "Mössbauer parameters", "of": {"nucleus": "193Ir"}, "method": {"name": "r²SCAN", "program": "dft", "known_error": "These runs use the DFT code's usual PAW data, as the ground state did."}, "notes": ["The hyperfine field rests on the calculated magnetic order, leaves out its orbital and dipolar parts, which can be as large, and isn't given as a value. It has hardly been tested at this nucleus, and may be several times off.", "Spin–orbit coupling is left out, which can move the gradients at and beside W and Ir. In our tests it moved some heavy elements' by next to nothing, and Bi's in Bi₂Se₃ by over half.", "The gradients are those of the magnetic state, whose order, uneven filling of the orbitals or slight distortion can give a site a gradient or an asymmetry that the structure's symmetry forbids.", "Where the asymmetry is near 1, the signs and Vzz's axis say little.", "The remaining notes are on the crystal's structure and ground state.", "r²SCAN can give a metal moments that are too large, or that the real one lacks, and can choose the wrong order."], "structure": {"cell": {"a": 7.227, "b": 4.361, "c": 9.427, "beta": 109.29}, "sites": [["V", "2e", 0.0877, 0.25, 0.2298], ["V", "2e", 0.3031, 0.25, 0.0328], ["V", "2e", 0.695, 0.25, 0.6339], ["W", "2e", 0.8983, 0.25, 0.4325], ["Ir", "2e", 0.0952, 0.25, 0.7345], ["Ir", "2e", 0.2986, 0.25, 0.5281], ["Ir", "2e", 0.4904, 0.25, 0.3271], ["Ir", "2e", 0.4976, 0.25, 0.8315], ["Ir", "2e", 0.6953, 0.25, 0.1286], ["Ir", "2e", 0.8911, 0.25, 0.9294]], "relaxed_in": "r²SCAN", "starting_structure": "a calculated one from the Alexandria database"}, "values": {"sites": {"Ir1": {"isomer_shift_mm_per_s": 1.13, "quadrupole_splitting_mm_per_s": -1.33, "Vzz_1e21_V_per_m2": -8.29, "asymmetry": 0.5, "Vzz_axis": "along b", "contact_hyperfine_field_T": null}, "Ir2": {"isomer_shift_mm_per_s": 1.08, "quadrupole_splitting_mm_per_s": -0.93, "Vzz_1e21_V_per_m2": -5.63, "asymmetry": 0.65, "Vzz_axis": "along b", "contact_hyperfine_field_T": null}, "Ir3": {"isomer_shift_mm_per_s": 0.93, "quadrupole_splitting_mm_per_s": 1.45, "Vzz_1e21_V_per_m2": 8.79, "asymmetry": 0.67, "Vzz_axis": "at 83° to its shortest bond (to V)", "contact_hyperfine_field_T": null}, "Ir4": {"isomer_shift_mm_per_s": 0.79, "quadrupole_splitting_mm_per_s": -1.83, "Vzz_1e21_V_per_m2": -11.8, "asymmetry": 0.22, "Vzz_axis": "along b", "contact_hyperfine_field_T": null}, "Ir5": {"isomer_shift_mm_per_s": 0.85, "quadrupole_splitting_mm_per_s": 1.37, "Vzz_1e21_V_per_m2": 8.87, "asymmetry": 0.16, "Vzz_axis": "towards a neighbouring V", "contact_hyperfine_field_T": null}, "Ir6": {"isomer_shift_mm_per_s": 0.95, "quadrupole_splitting_mm_per_s": 1.34, "Vzz_1e21_V_per_m2": 7.77, "asymmetry": 0.87, "Vzz_axis": "at 15° to its shortest bond (to V)", "contact_hyperfine_field_T": null}}, "mean_isomer_shift_mm_per_s": 0.96}, "ground_state": {"method": "r²SCAN", "program": "dft", "energy_above_hull_meV_per_atom": 43, "magnetic_order": "antiferromagnetic"}, "notes_on_the_results": {"notes": ["The parameters are for atoms at rest. Velocities are for the γ ray of 73 keV. The splitting has the sign of eQVzz, for the ground level's tabulated quadrupole moment Q of +751 mb (Stone, IAEA, INDC(NDS)-0833, 2021). A site's number counts its element's sites in the structure's order.", "At Ir1 the calculation gives a contact hyperfine field of size 18.4 T.", "At Ir2 the calculation gives a contact hyperfine field of size 21.8 T.", "At Ir3 the calculation gives a contact hyperfine field of size 17.9 T.", "At Ir4 the calculation gives a contact hyperfine field of size 0.7 T.", "At Ir5 the calculation gives a contact hyperfine field of size 4.6 T.", "At Ir6 the calculation gives a contact hyperfine field of size 22.0 T.", "By Löwdin's projections in the DFT code, Ir3's d orbitals hold 7.92 electrons, and dxy + dx²−y² − (dxz + dyz)/2 − dz² is −0.05, with z along the axis of Vzz; Ir4's d orbitals hold 7.87 electrons, and dxy + dx²−y² − (dxz + dyz)/2 − dz² is −0.01, with z along the axis of Vzz; Ir5's d orbitals hold 7.91 electrons, and dxy + dx²−y² − (dxz + dyz)/2 − dz² is +0.02, with z along the axis of Vzz. These counts move charge from anions to cations, so they compare only between sites with like neighbours, and to about 0.03 electron. A positive imbalance makes Vzz more positive, but uneven p orbitals, which aren't counted, often outweigh it.", "The isomer shift is against Ir metal, from the density at the nucleus by a straight line that is fitted to the measured shifts of 7 sites. So few sites make the known error itself unsure, and five of them are complex ions, which we calculated in salts of our own choice."]}, "run_times": {"this_property": ["r²SCAN single point with electric field gradients (40 atoms, 180 k-points, spin-polarised): 11 min on 16 vCPUs (Intel Xeon).", "r²SCAN single point with electric field gradients on a coarser k-mesh as a check (40 atoms, 96 k-points, spin-polarised): 85 s on 16 vCPUs (Intel Xeon).", "r²SCAN single point (40 atoms, 160 k-points, spin-polarised): 5.5 min on 16 vCPUs (Intel Xeon).", "Together these used 4.7 vCPU-hours."]}}